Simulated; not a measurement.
{"formula": "NiRh6Ir", "space_group": "P4/mmm", "property": "Bader charges", "method": {"name": "r²SCAN, with Bader's analysis of the density", "program": "our DFT code", "known_error": "In our tests on over 100 crystals, our DFT code's and VASP's mean charges of an element differed by 0.01 e in the median, and by about 0.3 e at most, in perchlorates, where our DFT code's match a calculation with all the electrons."}, "notes": ["Sites are numbered by element in the order of the structure's list, and are given only where an element's atoms differ by 0.05 e or more.", "A Bader charge is not an oxidation state: in a salt it's usually smaller, and in an alloy it also counts how the atoms share the space.", "Our own script averages the atoms' charges, and gives any maximum of the density on a bond between two like atoms of a non-metal or metalloid to those atoms.", "Electrons between the atoms, as in an electride, count as an atom's unless the density has a maximum there.", "The values leave out spin–orbit coupling.", "The remaining notes are on the crystal's structure and ground state.", "r²SCAN can give a metal moments that are too large, or that the real one lacks, and can choose the wrong order."], "structure": {"cell": {"a": 3.783, "c": 7.529}, "sites": [["Ni", "1a", 0, 0, 0], ["Rh", "1c", 0.5, 0.5, 0], ["Rh", "1d", 0.5, 0.5, 0.5], ["Rh", "4i", 0, 0.5, 0.2476], ["Ir", "1b", 0, 0, 0.5]], "relaxed_in": "r²SCAN", "starting_structure": "a calculated one from the Alexandria database"}, "values": {"mean_charges_e": {"Ni": 0.24, "Rh": -0.02, "Ir": -0.13}, "charges_of_unlike_sites_e": {"Rh1": -0.09, "Rh2": 0.05, "Rh3": -0.02}, "mean_basin_volumes_Å3": {"Ni": 10.5, "Rh": 13.7, "Ir": 15.0}}, "ground_state": {"method": "r²SCAN", "program": "our DFT code", "energy_above_hull_meV_per_atom": 19, "magnetic_order": "antiferromagnetic"}, "run_times": {"this_property": ["Our DFT code, r²SCAN single point with Bader charges (32 atoms, 196 k-points, spin-polarised): 88 s on 16 vCPUs (AMD EPYC)."]}}